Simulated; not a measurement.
{"formula": "Sr2SnSe5", "space_group": "P2_12_12", "property": "the band gap in LAK, TASK, mTASK or HLE17, semilocal stand-ins for a hybrid", "method": {"name": "a meta-GGA made for gaps, starting from the crystal as relaxed in r²SCAN+rVV10", "program": "VASP 6.6.1", "settings": {"functional": "LAK"}, "run_in": "LAK", "in_general": "Each meta-GGA is self-consistent on the ground state's structure and magnetic order, without spin–orbit coupling. Against measured gaps, our mean signed errors for s–p semiconductors and for insulators over 4.5 eV were: TASK +0.1 and −0.5 eV, mTASK +0.4 and +0.5, LAK −0.2 and −2.4, HLE17 −0.3 and −1.7, and r²SCAN −0.6 and −2.5. All were low for oxides with empty d shells, and TASK averaged −0.7 in oxides and fluorides. VASP gives the levels, and our own scripts find the band edges. Any check in GPAW calls Libxc through a wrapper of our own for LAK and HLE17, and makes some of its PAW files afresh."}, "structure": {"cell": {"a": 12.113, "b": 16.569, "c": 8.609}, "sites": [["Sr", "4c", 0.1154, 0.1786, 0.2555], ["Sr", "4c", 0.1185, 0.1793, 0.758], ["Sr", "4c", 0.2461, 0.4305, 0.2426], ["Sr", "4c", 0.2484, 0.4292, 0.74], ["Sn", "4c", 0.0529, 0.6051, 0.5068], ["Sn", "4c", 0.09, 0.672, 0.9859], ["Se", "2a", 0, 0, 0.3462], ["Se", "2a", 0, 0, 0.8393], ["Se", "2b", 0, 0.5, 0.2789], ["Se", "2b", 0, 0.5, 0.727], ["Se", "4c", 0.0574, 0.8904, 0.5117], ["Se", "4c", 0.061, 0.8917, 0.0104], ["Se", "4c", 0.1208, 0.3255, 0.9954], ["Se", "4c", 0.1314, 0.3186, 0.4949], ["Se", "4c", 0.1267, 0.736, 0.7183], ["Se", "4c", 0.1317, 0.7488, 0.2328], ["Se", "4c", 0.2418, 0.0726, 0.5133], ["Se", "4c", 0.2462, 0.5697, 0.9875]], "relaxed_in": "r²SCAN+rVV10", "starting_structure": "a measured one from the Crystallography Open Database"}, "values": {"band_gap_in_LAK_in_eV": 1.62, "excess_of_the_least_direct_gap_over_the_band_gap_in_LAK_in_eV": 0.04}, "notes_on_the_results": {"notes": ["Band gap in LAK, by VASP, on the structure that r²SCAN+rVV10 gave: 1.62 eV, indirect, from the zone-boundary point k = (0, 0, 0.5) to Γ. The least direct gap is 1.67 eV, at Γ. Here k is in the reciprocal axes of the conventional cell.", "Band gap in r²SCAN+rVV10 itself, by our DFT code in the ground state: 1.29 eV, indirect, from the zone-boundary point k = (0, 0, 0.5) to Γ."]}, "run_times": {"this_calculation": ["VASP, LAK ground state and band-edge search (64 atoms, 8 k-points): 74 min on 60 vCPUs (Intel Xeon)."]}}